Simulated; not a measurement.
{"subject": "Segregation of P in place of Al to the coincidence interface of NiAl(110) with O-terminated α-quartz SiO2(0001)", "series": ["Guests in place of Al at the coincidence interface of NiAl(110) with O-terminated α-quartz SiO2(0001), in which the guest changes", "P in place of Al at the interfaces of NiAl (CsCl type), in which the other material or the faces that meet changes"], "method": "Plane-wave PAW r²SCAN, at a cutoff of 540 eV, with no spin–orbit coupling, zero-point energy or entropy. The periodic cell has 320 sites and one guest for every 1.74 nm² of the interface, 8.6 Å from its images. Its size is fixed, and its second interface, whose atoms are held, is 12.1 Å away across the NiAl. The learned potential PET-MAD proposed forms at the interface from 118 starts. r²SCAN relaxed 6 of those forms, mostly the likeliest to be lowest. The perfect crystal, in a cell of 128 sites, was searched likewise. Throughout, the perfect crystal included, the guest replaces one Al atom. It may prefer another sort of site, which isn't compared here. A guest beside a vacancy wasn't tried, and a large one may lie lower there. Nor was it tried on the sites of the SiO2 or inside that, where it may lie lower. Relaxations ran to 0.015 eV/Å, looser than the program's default, on 2 k-points with a Gaussian smearing of 0.25 eV. Each energy is a single point on 14 k-points, at a smearing of 0.15 eV, with a search for lower electronic states, extrapolated to no smearing. In those the program solves a few k-points and interpolates to the rest, which isn't its default, and the search's trials take a coarser mesh. The other cells' meshes are about as dense. The other methods are such single points on r²SCAN's lowest structures, scaled to their own volume of NiAl: PBEsol (510 eV, lengths × 0.9993) and RPBE (510 eV, lengths × 1.0186). Neighbours are an element's atoms up to 1.25 times as far as its nearest. A segregation energy is a form's energy less that of the guest's lowest form in the perfect crystal, so a negative one means that the interface binds it. Whether the guest would dissolve or precipitate isn't tested.", "known_errors": "In our tests on 6 cases at interfaces, twice the area moved the lowest segregation energy by 0.04 eV on average (8% of the mean size, and at most 0.11 eV), and the change in the work of separation by 0.07 eV on average (8% of the mean size, and at most 0.18 eV). Harder searches on other potentials found a form over 0.05 eV lower, in the bulk or at the interface, in none of 20 random cases, and on the faces in 4 of 20. None of those tests had a compound wire or SiO2. ", "lab_check": "Too few measurements could be compared to pass or fail our segregation energies at interfaces. Against the only one, a loosely measured enthalpy at Al's interface with Al₂O₃, r²SCAN bound the guest too weakly, by 57% of the measured size.", "clean_interface": {"method": "r²SCAN", "surface_cells_of_wire_and_partner": [15, 8], "angle_between_their_shortest_lattice_vectors_deg": 30.0, "wire_strain_percent": 0, "partner_principal_strains_percent": [2.9, 0.8], "wire_thickness_A": 12.1, "partner_thickness_A": 10.9, "wire_atoms_in_a_full_layer": 30, "wire_atoms_added_at_the_interface": 4, "wires_outer_layers": [{"atoms": 5, "spacing_from_the_partners_first_layer_A": 0.46}, {"atoms": 29, "spacing_from_the_partners_first_layer_A": 2.39}], "pairs_across_the_interface": {"Al-O": {"shortest_A": 1.72, "within_2.24_A": {"pairs_per_nm2": 14.4, "mean_A": 1.88}}, "Al-Si": {"shortest_A": 2.82}, "Ni-O": {"shortest_A": 2.18, "within_2.28_A": {"pairs_per_nm2": 1.1, "mean_A": 2.21}}, "Ni-Si": {"shortest_A": 3.21}}, "work_of_separation_J_m2": 5.68, "parted_face": "The faces keep the interface's own arrangement or number of atoms, so they aren't both perfect.", "work_of_adhesion_against_a_perfect_face_J_m2": 5.0, "work_of_parting_one_layer_within_the_wire_J_m2": 3.37, "bonds_that_the_partners_bare_face_formed_A": {"O-O": [1.44, 1.61, 1.61, 1.61, 1.61, 1.62, 1.62]}, "partner": "Every layer of it has distorted, by 0.31 to 1.19 Å.", "found_by": "learned potentials' searches over translations and the number of the wire's formula units, with the lowest forms relaxed in r²SCAN. The orientation and termination were chosen, and the interface was kept sharp.", "antisites": "The clean interface already has Ni on sites of the crystal's Al (1.3 to 1.6 Å from the plane). Sites here are named by their atoms in the clean cell. So a guest or vacancy in such an atom's place is really on the other sublattice, and its binding includes that antisite's removal, while the other element in its place restores the crystal's order."}, "in_the_perfect_crystal": [{"form": "in place of Al", "r²SCAN": {"site_without_the_guest": {"neighbours": "8 Ni at a mean 2.48 Å and 6 Al at a mean 2.86 Å", "Voronoi_volume_A3": 11.7}, "guest_to_neighbours_A": {"Ni": [2.35, 2.35, 2.35, 2.35, 2.36, 2.36, 2.36, 2.36], "Al": [2.93, 2.93, 2.93, 2.93, 2.93, 2.93]}, "guest_Voronoi_volume_A3": 10.5, "largest_move_of_the_host_A": 0.13, "guest_Bader_charge_e": -0.57}}], "at_the_interface": [{"form": "in place of Al, 1.4 Å from the plane", "such_places_per_nm2": 0.57, "r²SCAN": {"site_without_the_guest": {"neighbours": "6 Ni at a mean 2.43 Å, 6 Al at a mean 2.97 Å and 5 O at a mean 3.57 Å", "Voronoi_volume_A3": 14.0}, "guest_to_neighbours_A": {"Ni": [2.24, 2.29, 2.31, 2.32, 2.33, 2.35], "Al": [2.7, 2.83, 2.84, 2.89, 3.25]}, "guest_Voronoi_volume_A3": 12.6, "largest_move_of_the_host_A": 0.31, "guest_Bader_charge_e": -0.75, "segregation_energy_eV": -1.46}}, {"form": "in place of Al, 1.3 Å from the plane (the roomiest site)", "such_places_per_nm2": 0.57, "r²SCAN": {"site_without_the_guest": {"neighbours": "7 Ni at a mean 2.51 Å, 4 Al at a mean 2.99 Å and 2 O at a mean 3.17 Å", "Voronoi_volume_A3": 15.5}, "guest_to_neighbours_A": {"Ni": [2.2, 2.24, 2.27, 2.29, 2.29, 2.4], "Al": [2.81, 2.83, 2.91, 3.28]}, "guest_Voronoi_volume_A3": 13.5, "largest_move_of_the_host_A": 0.31, "guest_Bader_charge_e": -0.53, "segregation_energy_eV": -1.45}}, {"form": "in place of Al, 1.1 Å from the plane", "such_places_per_nm2": 0.57, "r²SCAN": {"site_without_the_guest": {"neighbours": "1 O at a mean 1.97 Å and 5 Ni at a mean 2.50 Å", "Voronoi_volume_A3": 15.0}, "guest_off_that_site_A": 0.45, "guest_to_neighbours_A": {"Ni": [2.16, 2.22, 2.25, 2.29, 2.4], "Al": [2.65, 2.73, 3.16, 3.2]}, "guest_Voronoi_volume_A3": 15.1, "largest_move_of_the_host_A": 0.71, "guest_Bader_charge_e": -0.62, "segregation_energy_eV": -1.36}}, {"form": "in place of Al, 1.1 Å from the plane", "such_places_per_nm2": 0.57, "r²SCAN": {"site_without_the_guest": {"neighbours": "1 O at a mean 2.22 Å, 7 Ni at a mean 2.58 Å and 5 Al at a mean 3.10 Å", "Voronoi_volume_A3": 13.8}, "guest_off_that_site_A": 0.55, "guest_to_neighbours_A": {"Ni": [2.24, 2.28, 2.3, 2.32, 2.32, 2.44], "Al": [2.76, 2.9, 3.21, 3.32]}, "guest_Voronoi_volume_A3": 13.5, "largest_move_of_the_host_A": 0.63, "guest_Bader_charge_e": -0.52, "segregation_energy_eV": -1.15}}, {"form": "in place of Al, 1.2 Å from the plane", "such_places_per_nm2": 0.57, "r²SCAN": {"site_without_the_guest": {"neighbours": "1 O at a mean 1.92 Å and 6 Ni at a mean 2.51 Å", "Voronoi_volume_A3": 13.6}, "guest_off_that_site_A": 0.35, "guest_to_neighbours_A": {"Ni": [2.23, 2.26, 2.27, 2.32, 2.33, 2.44], "Al": [2.8, 2.83, 2.85, 3.15], "O": [2.88]}, "guest_Voronoi_volume_A3": 13.3, "largest_move_of_the_host_A": 0.65, "guest_Bader_charge_e": -0.56, "segregation_energy_eV": -0.97}}, {"form": "in place of Al, 1.6 Å from the plane", "such_places_per_nm2": 0.57, "r²SCAN": {"site_without_the_guest": {"neighbours": "2 O at a mean 1.96 Å and 5 Ni at a mean 2.61 Å", "Voronoi_volume_A3": 12.9}, "guest_off_that_site_A": 0.64, "guest_to_neighbours_A": {"Ni": [2.25, 2.25, 2.3, 2.35, 2.35], "Al": [2.69, 2.79, 2.84, 2.94], "O": [2.85, 2.92]}, "guest_Voronoi_volume_A3": 14.1, "largest_move_of_the_host_A": 0.67, "guest_Bader_charge_e": -0.58, "segregation_energy_eV": -0.84}}], "lowest_form": {"segregation_energy_eV": {"r²SCAN": -1.46, "PBEsol": -1.22, "RPBE": -1.3}, "agreement": "The methods agree on the sign. In r²SCAN, PBEsol and RPBE the interface binds the guest. They span 0.24 eV, or 16% of the largest."}, "cohesion": {"method": "The cell is parted between its two materials by 13 Å of vacuum, with a dipole correction, and relaxed. The change in the work of separation is the guest's energy on the faces less that in its lowest form at the interface (Rice and Wang's measure), so a positive one strengthens it and a negative one embrittles it. This is ideal brittle parting, with no plasticity, and it matters only as far as the guest gathers there. r²SCAN relaxed 4 of the potential's forms on the faces. The two materials stay joined at the cell's second interface.", "lab_check": "This sort missed its lab check, of the sign of a guest's effect on adhesion. With the guest in the lowest form that counted on either face, r²SCAN (in some cases r²SCAN+rVV10) had the right sign in 12 of 13 cases where it lowers a measured adhesion, and in 6 of 11 where it raises one (3 of 11 before we found values on oxides' faces unsound, and stopped counting them). With the guest kept on the wire's face those were 9 of 13 and 9 of 11. Most of the measurements are loose, and a bare face can be far more reactive than a real one.", "doubts": ["The bare oxygen-rich face is far more reactive than a real one, and the lowest way of pairing its oxygens wasn't searched for.", "Some of these results are doubtful; see the notes after them."], "with_the_guest_on_the_face_of_the_wire": {"form": "in place of Al, 0.3 Å beneath the outermost plane of the face of NiAl, though open to the vacuum", "r²SCAN": {"site_without_the_guest": {"neighbours": "2 Ni at a mean 2.33 Å and 2 Al at a mean 2.76 Å"}, "guest_off_that_site_A": 0.35, "guest_to_neighbours_A": {"Ni": [2.2, 2.22], "Al": [2.45, 2.47]}, "largest_move_of_the_host_A": 0.24, "guest_Bader_charge_e": -1.15, "change_in_work_function_eV": 0.15, "segregation_energy_eV": -2.5}, "change_in_work_of_separation_eV_per_guest": {"r²SCAN": -1.04, "PBEsol": -0.88, "RPBE": -1.09}, "at_this_coverage": {"r²SCAN": {"J_m2": -0.1, "percent_of_the_clean_work": -1.7}}, "agreement": "The methods agree on the sign. In r²SCAN, PBEsol and RPBE it lowers the work of this parting, which may not be the easiest. They span 0.21 eV, or 19% of the largest."}, "with_the_guest_on_the_face_of_the_other_material": "No value is given. That parting may be the easier one.", "notes_on_the_results": {"doubts": ["In r²SCAN, PBEsol and RPBE, on the faces, the cell without the guest is magnetic, and the guest can change its moments.", "The clean NiAl parts more easily within itself, so this isn't where the joint would break, and its own atoms may also gain by staying on the other face.", "So its faces are metastable, and the value of a guest that disturbs them is unsure by up to about 1.0 eV."]}}, "structure": {"about": "The lowest form at the interface, relaxed in r²SCAN, in Å, from the guest outwards. The interface is normal to z.", "cell": [[8.591, 0.0, 0.0], [0.0, 20.248, 0.0], [-0.206, -1.118, 22.998]], "atoms": "P 0.00 0.00 0.00; Ni -1.29 -0.01 -1.84; Ni 1.58 -0.02 -1.66; Ni 1.43 1.81 0.15; Ni 1.43 -1.81 0.24; Ni -1.28 -1.94 0.01; Ni -1.20 2.03 -0.08; Al -2.66 0.07 0.45; Al 0.21 2.04 -1.95; Al 0.17 -2.15 -1.85; Al -0.62 1.69 2.27; O -2.18 0.49 2.21; O 1.18 1.87 2.27; Al 3.18 -0.01 0.64; O 1.17 -2.22 2.59; Al -0.41 -2.92 2.13; Al 0.18 -0.02 -3.84; Al -2.73 2.01 -1.89; Al -2.72 -2.04 -1.90; O -1.48 -1.96 3.10; Al 2.94 -2.03 -1.74; Si -1.87 -0.49 3.48; O -0.58 0.49 3.94; Al 0.25 4.00 0.18; Al 2.96 2.05 -1.77; Ni 0.02 -4.12 0.13; O 3.39 0.54 2.36; Si 2.46 1.54 3.18; Ni -4.18 0.00 -1.73; O -0.91 3.15 3.12; Ni -4.06 -2.01 0.03; Ni -1.27 1.98 -3.87; Ni -1.27 -2.02 -3.87; Ni -4.10 2.04 -0.01; Ni -1.27 4.03 -1.87; Ni 1.58 -2.05 -3.83; Ni 1.60 2.04 -3.90; Al -2.76 -0.02 -3.83; Ni -1.32 -4.10 -2.03; Ni 1.56 4.08 -1.95; Al 2.98 0.00 -3.77; Al -2.59 -4.05 0.16; Ni 1.59 -4.11 -1.93; Al 2.78 -3.96 0.31; Al -2.71 4.03 0.37; Ni 2.96 3.94 0.03; Si 2.36 -2.98 3.34; O 1.90 0.96 4.61; Si 0.42 0.75 5.22; O 2.98 -4.05 2.25; O -2.98 -0.55 4.64; O 3.45 -1.95 3.91; Al 0.14 4.03 -3.91; Al 0.15 -4.08 -3.97; O -3.12 4.29 2.24; O 3.31 2.97 3.67; Si -2.06 4.16 3.49; O -0.67 -4.41 3.73; Ni -1.30 -0.03 -5.85; Ni -4.19 2.03 -3.83; Ni -4.22 -2.03 -3.81; Ni -4.11 4.05 -1.88; Al 3.64 4.38 2.16; Ni -4.21 -4.01 -1.83; Ni 1.60 -0.01 -5.90; Ni -1.19 6.00 0.00; O 0.35 -0.56 6.13; Ni 1.57 5.97 0.07; Al -2.70 4.03 -3.86; Ni 1.58 -6.02 -0.24; O 1.74 -3.81 4.61; Al 0.14 2.00 -5.92; Al 0.14 -2.04 -5.91; Ni -1.35 -6.10 -0.27; O -3.09 -4.69 2.81; Al -2.76 -4.05 -3.96; O -0.08 2.05 6.02; Al 0.19 6.08 -1.86; Al 3.02 4.06 -3.88; Al 2.99 -4.07 -3.93; Al 0.14 -6.12 -2.06; Al 0.11 -6.31 1.64; O -2.91 3.54 4.72; Si 0.26 -4.24 5.09; O -0.43 -3.08 5.96; Al -2.73 2.01 -5.85; Si -4.18 -1.54 5.13; Si -1.91 -5.51 3.49; Al -2.75 -2.05 -5.87; Al -2.70 6.04 -1.82; Al 3.02 2.01 -5.88; Al 2.98 -2.04 -5.92; O -1.45 5.60 3.93; Al -2.81 -6.06 -2.08; Al 2.99 6.07 -1.83; Al 3.06 -6.10 -2.07; Al 4.07 -5.48 2.17; Ni -4.21 -0.02 -5.82; Si -0.21 -1.84 6.95; O 1.32 -6.51 2.88; O 0.39 4.65 5.56; Ni -1.26 6.06 -3.81; O 3.19 5.78 3.05; Ni -1.29 4.02 -5.94; O -1.31 -6.68 2.60; O 3.67 -0.65 6.27; Ni 1.55 4.02 -5.93; Ni -4.19 -6.02 -0.06; Ni -1.30 -4.08 -5.97; Ni -4.20 6.04 0.02; Ni 1.57 6.07 -3.86; Si 4.15 3.30 5.13; Ni 1.57 -4.07 -5.97; Ni -1.32 -6.09 -4.04; O -3.66 -2.92 5.79; Ni 1.60 -6.13 -4.05; Si 0.16 3.51 6.68; O 4.11 2.02 6.09; Si -0.18 5.99 4.85; Al 0.11 0.02 -7.82; O 0.94 6.73 3.96; O -1.63 -1.45 7.62; Ni 0.18 -8.01 -0.18; O 1.74 7.66 1.67; Si 2.27 7.07 3.14; Si 3.94 0.73 7.06; Al 0.15 8.11 0.54; O 0.24 -5.64 5.85; Ni -4.09 4.05 -5.86; O -2.53 -6.16 4.85; Al -2.78 -0.04 -7.77; Ni -4.14 6.09 -3.81; O 3.64 4.68 5.82; Ni -1.33 -2.03 -7.95; Ni -1.40 2.03 -7.96; Ni -4.20 -4.07 -5.96; Ni -1.26 8.08 -1.75; Ni 1.67 2.02 -7.96; Al -2.64 7.96 0.33; O 0.88 -2.24 8.04; Ni 1.53 -1.99 -8.01; O 2.59 0.99 7.93; Al 0.17 6.06 -5.87; Ni -1.41 -8.08 -1.98; O 1.50 3.41 7.59; Ni -4.17 -6.08 -4.15; Al -2.60 -8.04 0.34; O 3.68 -6.69 3.65; Ni 1.51 8.16 -1.67; Al 2.95 -7.97 0.27; Ni 1.71 -8.11 -1.99; Al 3.06 0.02 -7.98; O -1.13 3.85 7.58; Al 0.15 -6.10 -6.07; Si 2.31 -7.71 3.20; Al 3.01 8.12 0.30; O -3.31 0.57 7.99; Al -2.68 6.06 -5.83; Al 0.11 4.01 -7.94; Al 2.99 6.07 -5.81; Al 0.11 -4.02 -7.97; O 3.87 -5.37 5.99; Al 0.16 8.12 -3.78; O -1.33 8.71 1.60; Si -4.16 -4.07 6.80; Si -2.29 -0.47 8.72; O 3.19 -3.54 7.68; Al 0.14 -8.12 -3.97; Al -2.71 -6.11 -6.09; Ni -4.12 2.07 -7.84; Al 2.97 -6.11 -6.11; Si 2.06 2.34 8.66; O 2.85 -8.54 1.96; Ni -4.17 -2.08 -7.96; Ni -4.09 8.09 -1.75; Si -4.08 -6.54 5.10; O -0.61 7.06 5.97; Al 3.07 4.06 -7.76; Ni -4.10 -8.16 -1.72; Al -2.77 -4.07 -7.91; Al -2.68 8.09 -3.80; O -2.88 -4.48 7.68; Al -2.69 4.10 -7.97; Al 3.00 8.10 -3.78; Al 2.97 -4.06 -7.98; Al -2.75 -8.12 -3.99; Si 2.17 -2.90 8.74; O -1.04 0.25 9.48; Al 3.06 -8.13 -3.98; O 3.10 8.31 3.79; Si -0.12 -6.95 6.72; Ni -1.39 0.14 -9.65; O -3.85 7.13 5.43; O -3.05 5.62 7.41; Ni 1.41 -0.04 -9.74; O -2.74 -9.34 1.62; O 1.67 -8.73 4.30; Si -4.34 6.03 6.53; O 0.85 2.01 9.67; Si -2.03 4.90 8.42; Ni -1.17 6.07 -7.84; Ni -1.23 8.08 -5.81; O -0.43 -8.21 5.75; Al 0.18 2.09 -9.84; Ni 1.53 8.11 -5.80; O 2.89 -1.69 9.51; Ni 1.59 6.02 -7.97; Ni 1.61 -10.05 -0.06; Ni -1.27 -8.11 -6.03; Al 0.07 -10.04 -1.77; O -0.77 -9.60 3.44; Ni 1.56 -8.13 -6.01; O -2.94 9.08 3.67; O -1.45 -6.71 7.62; Al -0.04 -1.86 -10.10; Ni -1.23 -6.09 -8.19; O -0.68 -4.81 9.13; Ni 1.48 -6.07 -8.25; O -3.12 -1.31 9.81; Si -2.01 -5.51 8.57; O 3.35 2.93 9.40; Si -1.95 9.88 2.62; Si 0.20 -9.31 4.73; O 3.08 6.62 7.47; Ni -3.76 0.63 -9.76; O 1.20 -7.19 7.63; Si -0.06 0.99 10.51; Si -4.13 8.53 4.66; Ni 1.78 4.00 -9.64; Al -2.68 10.10 -1.82; Al -2.85 -1.85 -10.05; Al 3.02 -1.91 -10.01; Ni 1.51 -3.82 -9.84; Ni -1.48 -3.97 -9.79; Ni -4.20 6.09 -7.71; O 1.71 -4.05 9.76; O -4.28 -7.99 5.72; Al 3.07 10.11 -1.86; O -2.84 4.05 9.53; Si -0.16 8.47 6.61; Ni -4.11 8.08 -5.78; Ni -4.08 10.02 0.10; Ni -1.28 10.12 -3.86; Ni 1.58 10.12 -3.84; Ni -4.14 -8.14 -6.07; Al -2.40 2.48 -10.43; Ni -4.15 -6.12 -8.12; O -1.08 5.97 9.18; O 0.34 9.53 5.50; Al 2.80 1.92 -10.48; Ni 4.27 3.76 -9.72; Si 0.26 -4.46 10.39; O 1.04 8.28 7.65; Al 0.16 8.07 -7.95; Ni -4.13 -4.01 -9.82; Si 4.05 -1.41 10.58; Al 0.17 -8.12 -8.04; Al -2.62 8.06 -7.77; Si 2.16 7.49 8.49; Al 2.98 8.08 -7.71; Ni -4.12 10.09 -3.88; Ni -2.73 5.91 -9.59; O 1.18 1.33 -11.45; Al 0.09 5.91 -10.00; O -0.42 -3.23 11.17; O -0.80 2.77 -11.31; Si -4.09 3.46 10.38; O -1.49 8.99 7.37; O 1.44 6.57 9.60; Al 0.14 10.11 -5.97; Al -2.72 -8.14 -8.08; O -2.94 -5.97 9.80; Al 3.02 -8.15 -8.05; Si 2.26 -8.02 8.51; Al 0.12 -5.85 -10.41; O 3.71 -0.06 11.39; O 4.20 9.64 5.80; Al -2.67 10.11 -5.94; O 3.51 -7.15 9.06; Si 0.03 6.21 10.36; Al 2.99 10.12 -5.91; Al -2.68 -6.08 -10.13; Al 3.24 5.94 -10.08; Al 2.97 -5.99 -10.15; O -3.57 2.36 11.43; Si -4.34 -9.27 6.69; O 4.32 -1.55 -11.35; O 2.91 -9.18 7.58; O -3.00 -9.17 7.58; O 0.19 4.89 11.27; Ni 1.83 7.96 -9.69; O 3.86 4.74 11.18; O 0.52 -5.71 11.41; Ni -1.52 7.96 -9.88; O -3.69 7.04 10.11; Ni 1.68 -8.12 -9.94; Ni -1.27 -8.26 -9.94; O 3.06 8.63 9.22; Ni 1.53 10.10 -8.10; Ni -1.19 10.10 -8.20; Ni -4.14 7.98 -9.49; Si -4.20 -6.80 10.38; O 1.52 -8.55 9.83; O -0.78 -9.48 9.13; Si -2.04 -10.17 8.41; O 3.43 -6.06 11.48; Ni -4.14 10.07 -7.93; Ni -4.20 -8.02 -10.05; O -0.47 7.42 11.33; O -2.97 9.46 9.55; Si -4.17 8.56 10.09; Si 0.16 -9.18 10.42; Al -3.33 7.21 -11.49; O -0.66 -8.20 11.42; O -3.55 -7.97 11.32; Al 0.19 9.80 -10.46; Al 3.09 9.96 -10.03; Al -2.80 10.04 -10.03; O 0.66 -10.40 11.36; O 4.36 10.30 -11.38"}, "run_times": ["relaxations with the learned potential PET-MAD, which propose the guest's sites, 3 runs (128 to 320 atoms): 72 to 2,969 s each on 16 vCPUs (AMD EPYC, Intel Xeon).", "r²SCAN relaxation, 2 runs (128 atoms): 140 to 174 s each on 8 vCPUs (AMD EPYC).", "r²SCAN single point, with a search for lower electronic states, in the DFT code (128 atoms): 41 s on one H100.", "r²SCAN single point, with a search for lower electronic states, in the DFT code (128 atoms): 394 s on 16 vCPUs (AMD EPYC).", "PBEsol stresses of the perfect crystal, for its lattice, in the DFT code (2 atoms): 5 s on 16 vCPUs (AMD EPYC).", "PBEsol single point, with a search for lower electronic states, in the DFT code (128 atoms): 101 s on 16 vCPUs (AMD EPYC).", "PBEsol single point, with a search for lower electronic states, in the DFT code, 6 runs (128 to 320 atoms): 19 to 124 s each on one H200.", "RPBE stresses of the perfect crystal, for its lattice, in the DFT code (2 atoms): 7 s on 16 vCPUs (AMD EPYC).", "RPBE single point, with a search for lower electronic states, in the DFT code (128 atoms): 182 s on 16 vCPUs (AMD EPYC).", "RPBE single point, with a search for lower electronic states, in the DFT code (128 atoms): 23 s on one H100.", "r²SCAN relaxation, 18 runs (320 atoms): 13 to 109 s each on one H200.", "r²SCAN single point, with a search for lower electronic states, in the DFT code, 10 runs (320 atoms): 90 to 514 s each on one H200.", "r²SCAN relaxation (320 atoms): 587 s on 16 vCPUs (AMD EPYC).", "RPBE single point, with a search for lower electronic states, in the DFT code, 5 runs (320 atoms): 40 to 150 s each on one H200."]}